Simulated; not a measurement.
{"formula": "C17H11BCl2F2N2O2", "space_group": "P-1", "property": "band gap", "method": {"name": "HSE06, without phonons or spin–orbit coupling, but for the values that name the coupling", "program": "dft", "known_error": ""}, "notes": ["HSE06's band edges were sought on its k-mesh, at points where the ground state's bands lie at or near their edges, and where its own levels pointed to a narrower gap. So a place that symmetry doesn't fix is usually taken from those bands, and is only rough.", "Coordinates of k are in the reciprocal axes of the conventional cell."], "values": {"band_gap_eV": 2.21, "gap_type": "indirect, but nearly direct", "valence_top_at": "near k = (0.29, 0.17, −0.16)", "conduction_bottom_at": "near k = (0.37, −0.25, 0.25)", "least_direct_gap_eV": 2.23, "least_direct_gap_at": "near k = (0.43, 0.08, −0.25)", "band_gap_with_spin_orbit_eV": 2.21}, "structure": {"cell": {"a": 7.743, "b": 10.236, "c": 10.166, "alpha": 95.57, "beta": 102.99, "gamma": 96.59}, "sites": [["C", "2i", 0.0033, 0.0112, 0.1774], ["C", "2i", 0.0174, 0.6373, 0.7463], ["C", "2i", 0.0313, 0.7672, 0.7145], ["C", "2i", 0.0578, 0.5572, 0.18], ["C", "2i", 0.0666, 0.4306, 0.7401], ["C", "2i", 0.0791, 0.14, 0.2371], ["C", "2i", 0.0876, 0.4265, 0.1752], ["C", "2i", 0.1085, 0.9248, 0.1318], ["C", "2i", 0.1455, 0.8075, 0.6324], ["C", "2i", 0.1724, 0.9286, 0.5794], ["C", "2i", 0.2625, 0.1802, 0.2504], ["C", "2i", 0.2868, 0.9145, 0.4941], ["C", "2i", 0.2907, 0.9647, 0.1451], ["C", "2i", 0.328, 0.7847, 0.4971], ["C", "2i", 0.3667, 0.0932, 0.2044], ["C", "2i", 0.409, 0.8735, 0.1026], ["C", "2i", 0.4233, 0.6546, 0.0131], ["H", "2i", 0.0473, 0.8265, 0.0832], ["H", "2i", 0.1176, 0.6354, 0.134], ["H", "2i", 0.1116, 0.0152, 0.6014], ["H", "2i", 0.139, 0.0197, 0.8374], ["H", "2i", 0.1759, 0.381, 0.1226], ["H", "2i", 0.3234, 0.2785, 0.2996], ["H", "2i", 0.3355, 0.9861, 0.4351], ["H", "2i", 0.3273, 0.5709, 0.9568], ["H", "2i", 0.5086, 0.1229, 0.2148], ["H", "2i", 0.4994, 0.3723, 0.8922], ["H", "2i", 0.5123, 0.6896, 0.951], ["B", "2i", 0.2607, 0.5761, 0.6164], ["O", "2i", 0.3173, 0.7549, 0.0435], ["O", "2i", 0.4302, 0.0998, 0.8797], ["N", "2i", 0.114, 0.5459, 0.6964], ["N", "2i", 0.245, 0.7197, 0.5796], ["Cl", "2i", 0.1569, 0.2917, 0.7046], ["Cl", "2i", 0.4663, 0.714, 0.4132], ["F", "2i", 0.2316, 0.4867, 0.5011], ["F", "2i", 0.4284, 0.5729, 0.7015]], "relaxed_in": "r²SCAN+rVV10", "starting_structure": "a measured one from the Crystallography Open Database"}, "ground_state": {"method": "r²SCAN+rVV10", "program": "dft", "energy_above_hull_meV_per_atom": 299, "band_gap_eV": 1.73, "magnetic_order": "none"}, "notes_on_the_results": {"notes": ["At their nearest, the two edges' k-points lie 0.29 Å⁻¹ apart.", "Spin–orbit coupling doesn't change the gap in r²SCAN on this structure, and so is taken not to change HSE06's."]}, "run_times": {"this_property": ["HSE06 single point with band energies (74 atoms, 12 k-points, bands at 7 k-points): 35 s on 32 vCPUs (AMD EPYC).", "r²SCAN single point, 2 runs (74 atoms): 6 s (12 k-points) and 14 s (60 k-points) on 16 vCPUs (AMD EPYC).", "r²SCAN single point with band energies, 2 runs (74 atoms, 12 k-points): 22 s (bands at 62 k-points) and 23 s (bands at 66 k-points) on 16 vCPUs (AMD EPYC).", "r²SCAN+SOC single point with band energies (74 atoms, 12 k-points, with a search for the band edges over many further k-points): 27 s on 16 vCPUs (AMD EPYC).", "Together these used 43 vCPU-minutes.", "Of these, the runs added for a study of the band edges with spin–orbit coupling (methods run: r²SCAN, r²SCAN+SOC) used 25 vCPU-minutes.", "A calculation may also rest on runs that weren't added for it."]}}